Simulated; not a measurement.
{"formula": "LiBiF6", "space_group": "R-3", "property": "electric field gradients and quadrupole couplings", "method": {"name": "r²SCAN", "program": "dft", "known_error": "In our tests on 74 crystals, 83 quadrupole couplings of various elements lay typically 10% from the measured ones, and within 25% four times in five, though small ones can be far off."}, "notes": ["The gradients are for atoms at rest. Vzz is the tensor's principal value of largest size. A coupling is the size of eQVzz/h, for the isotope's tabulated quadrupole moment Q (Stone, IAEA, INDC(NDS)-0833, 2021, and for Bi arXiv:2503.19488). The gradients are calculated with harder PAW data than usual, which can change the gradients at elements other than Bi by about a tenth.", "Spin–orbit coupling is left out, which can move the gradients at and beside Bi. In our tests it moved some heavy elements' by next to nothing, and Bi's in Bi₂Se₃ by over half.", "The remaining notes are on the crystal's structure and ground state.", "The gap of a halide in r²SCAN is typically 25 to 35% too narrow, by our tests."], "structure": {"cell": {"a": 5.113, "c": 14.006}, "sites": [["Li", "3a", 0, 0, 0], ["Bi", "3b", 0, 0, 0.5], ["F", "18f", 0.0001, 0.3627, 0.7505]], "relaxed_in": "r²SCAN", "starting_structure": "a calculated one from the Materials Project"}, "values": {"sites": {"Li": {"Vzz_1e21_V_per_m2": -0.017, "asymmetry": 0.0, "isotope": "7Li", "quadrupole_coupling_size_MHz": 0.016, "highest_NQR_line_MHz": 0.008}, "Bi": {"Vzz_1e21_V_per_m2": -1.49, "asymmetry": 0.0, "Vzz_axis": "along c", "isotope": "209Bi", "quadrupole_coupling_size_MHz": 15.2, "highest_NQR_line_MHz": 2.54}, "F": {"Vzz_1e21_V_per_m2": 18.1, "asymmetry": 0.07}}}, "ground_state": {"method": "r²SCAN", "program": "dft", "energy_above_hull_meV_per_atom": 0, "magnetic_order": "none"}, "notes_on_the_results": {"notes": ["By Löwdin's projections, Bi's p orbital along the axis of Vzz holds 0.45 electrons, and the two across it 0.45 each on average. These counts move charge from anions to cations, so they compare only between sites with like neighbours, and to about 0.03 electron. In our tests an imbalance of under 0.2 electron followed the gradient poorly."]}, "run_times": {"this_property": ["r²SCAN single point with electric field gradients (8 atoms, 432 k-points, 800 eV cutoff): 7 s on 4 vCPUs (AMD EPYC).", "r²SCAN single point (8 atoms, 432 k-points): 8 s on 4 vCPUs (AMD EPYC).", "Together these used 60 vCPU-seconds."]}}